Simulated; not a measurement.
{"formula": "Ba7SrTi8O24", "space_group": "I4mm", "property": "surface energy and band edges", "of": {"face": "(1 0 3)", "terminations": ["half a plane of Ba, with 4 O at 0.49 Å, 2 Ti at 0.64 Å, 2 O at 1.00 Å, 2 Ba at 1.12 Å, 4 O at 1.60 Å, 2 Ti at 1.73 Å, 2 O at 2.15 Å and 2 Ba at 2.25 Å beneath it as cut", "half a plane of Ba, with 2 O at 0.12 Å, 2 Ti at 0.50 Å, 4 O at 0.61 Å and BaSr at 1.09 Å beneath it as cut"]}, "method": {"name": "r²SCAN on a slab", "program": "dft"}, "notes": ["The cut leaves half of one plane on each side, and a face that ends in a whole plane can have very different values.", "The cut breaks 25.3 Ba–O (2.77 to 2.95 Å), 8.7 Ti–O (1.83 to 2.29 Å) and 2.6 Sr–O (2.70 Å) bonds per nm², for the two new faces together.", "The slab's two sides differ, so its energy and stress are their means, and any pair of numbers is in the order of the terminations.", "The slab is bare and stoichiometric. A learned potential (PET-OMat) chose its cut.", "The remaining notes are on the crystal's structure and ground state.", "The gap in r²SCAN is typically 20 to 30% too narrow, by our tests."], "caution": "Some of these results are doubtful; see the notes after them.", "structure": {"cell": {"a": 7.928, "c": 16.353}, "sites": [["Ba", "2a", 0, 0, 0], ["Ba", "2a", 0, 0, 0.2486], ["Ba", "2a", 0, 0, 0.4981], ["Ba", "4b", 0, 0.5, 0.2488], ["Ba", "4b", 0, 0.5, 0.499], ["Sr", "2a", 0, 0, 0.7528], ["Ti", "8c", 0.2482, 0.2482, 0.6292], ["Ti", "8c", 0.2489, 0.2489, 0.8774], ["O", "8c", 0.2455, 0.2455, 0.7406], ["O", "8c", 0.2494, 0.2494, 0.9894], ["O", "8d", 0.2466, 0, 0.8671], ["O", "8d", 0.2481, 0, 0.6189], ["O", "8d", 0.251, 0, 0.1201], ["O", "8d", 0.2511, 0, 0.3679]], "relaxed_in": "r²SCAN", "starting_structure": "an ordered model of a disordered alloy, made by putting other elements into a structure from the Materials Project or the Crystallography Open Database and relaxing it with the learned potential PET-OMat", "slab": {"atoms": 200, "thickness_A": 22.5, "surface_cell": {"a": 7.93, "b": 14.97, "gamma": 105.4}}}, "values": {"mean_surface_energy_J_per_m2": null, "ionisation_energy_eV": null, "electron_affinity_eV": null}, "ground_state": {"method": "r²SCAN", "program": "dft", "energy_above_hull_meV_per_atom": 4, "magnetic_order": "none"}, "notes_on_the_results": {"notes": ["As cut, the slab has an electric field inside, from a polar cut or from charge that passes between its sides, and it wasn't relaxed. Another termination of this face needn't have one. Such a field tilts a slab's levels, and makes its energy depend on its thickness. So its figures are unreliable, and none is given as a value."], "on_the_method": {"known_error": "None applies, since it gives no value."}}, "run_times": {"this_property": ["The learned potential PET-OMat, first guess at the structure, which DFT may not use (40 atoms): 13 s on 4 vCPUs (AMD EPYC).", "The learned potential PET-OMat, screening and relaxations of candidate slabs, 7 runs: from 84 s (at most 128 atoms, 1 face) to 10 min (at most 200 atoms, 6 faces) on 16 vCPUs, summing to 26 min.", "r²SCAN single point, 29 runs: from 27 s (40 atoms, 42 k-points) to 6.4 min (120 atoms, 49 k-points, cell with vacuum) on 16 vCPUs (AMD EPYC), summing to 80 min.", "r²SCAN single point, 4 runs (cell with vacuum): from 11 min (240 atoms, 24 k-points) to 13 min (200 atoms, 28 k-points) on 32 vCPUs (AMD EPYC), summing to 48 min.", "r²SCAN single point, 4 runs (40 atoms): from 38 s (3×3×3 k-mesh) to 72 s (36 k-points) on 4 vCPUs, summing to 3.9 min.", "r²SCAN relaxation in a fixed cell, 6 runs (cell with vacuum): from 72 s (80 atoms, 4 k-points, 9 steps) to 4.0 min (200 atoms, 3 k-points, 9 steps) on 16 vCPUs (AMD EPYC), summing to 14 min.", "r²SCAN single point with band energies, 3 runs (bands at 14 k-points, cell with vacuum): from 3.0 min (120 atoms, 9 k-points) to 9.0 min (200 atoms, 6 k-points) on 16 vCPUs (AMD EPYC), summing to 20 min.", "r²SCAN single point with band energies (40 atoms, 16 k-points, bands at 1 k-point): 14 s on 4 vCPUs (AMD EPYC).", "HSE06 single point with band energies (40 atoms, 16 k-points, bands at 3 k-points): 88 s on 16 vCPUs (AMD EPYC).", "HSE06 single point, 3 runs (cell with vacuum): from 31 min to 63 min (both of those: 120 atoms, 2 k-points) on 32 vCPUs, summing to 2.1 h.", "Together these used 132 vCPU-hours.", "These runs were for 10 cuts of its faces together."]}}